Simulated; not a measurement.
{"formula": "Cs", "space_group": "Fm-3m", "property": "relaxed structure and ground state", "method": {"name": "r²SCANh", "program": "dft", "in_general": "The crystal is relaxed with density functional theory in a plane-wave PAW code, using r²SCANh, a hybrid of r²SCAN with a tenth of exact exchange, with spin. DFT starts from a learned potential's guess (PET-MAD or PET-OMat) where that lies near the starting structure, and from the starting structure too where the guess goes far. A few collinear magnetic orders are tried wherever a moment survives, and the relaxation keeps the starting symmetry unless such an order lowers it. All this is at 0 K, for perfectly ordered crystals, without zero-point energy, spin–orbit coupling, a Hubbard U or long-range dispersion forces. Here r²SCAN relaxes each crystal first and searches its magnetic orders. r²SCANh then relaxes it again on a coarser k-mesh, and its energy is corrected to the usual mesh by the change that r²SCAN shows between the two. That leaves an error of about 2 meV per atom in an insulator, and up to 20 in a metal. Where both functionals give a crystal no moments and a gap of over 0.15 eV, and r²SCAN shows that the coarser mesh displaces its structure, that is corrected in the same way."}, "notes": ["r²SCANh began from r²SCAN's result, and ran on a coarser k-mesh. Its energy is corrected to the usual mesh by the change that r²SCAN shows between the two, which in a metal leaves it uncertain by 5 to 20 meV per atom."], "values": {"volume_Å3_per_atom": 124.48, "density_g_per_cm3": 1.77, "formation_energy_eV_per_atom": -0.001, "band_gap_eV": 0.0, "magnetic_order": "none"}, "structure": {"cell": {"a": 7.926}, "sites": [["Cs", "4a", 0, 0, 0]], "relaxed_in": "r²SCANh", "starting_structure": "a calculated one from the Materials Project", "before_relaxation": {"space_group": "Fm-3m", "cell": {"a": 7.897}, "sites": [["Cs", "4a", 0, 0, 0]]}}, "notes_on_the_results": {"notes": ["Relaxed Cs: space group Fm-3m, 1 atom in the primitive cell, 124.48 Å³ per atom, 1.77 g/cm³", "Neighbours: Cs has 12 Cs at 5.60 Å [cuboctahedron].", "Formation energy: −0.001 eV per atom, from bcc Cs (space group Im-3m).", "Magnetism: no moments.", "r²SCAN had relaxed the crystal to 124.48 Å³ per atom.", "Band gap (r²SCANh): none, so it is a metal."]}, "run_times": {"this_calculation": ["r²SCAN single point, 3 runs (1 atom): from 3 s (7×7×7 k-mesh) to 5 s (12×12×12 k-mesh) on 4 vCPUs (AMD EPYC), summing to 12 s.", "r²SCAN relaxation, 2 runs (1 atom): 6 s (9×9×9 k-mesh, 6 steps) and 7 s (12×12×12 k-mesh, 4 steps) on 4 vCPUs (AMD EPYC).", "r²SCANh relaxation (1 atom, 7×7×7 k-mesh, 2 steps): 32 s on 16 vCPUs (AMD EPYC).", "Together these used 10 vCPU-minutes."]}}